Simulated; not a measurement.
{"formula": "SiSe", "space_group": "Imma", "property": "phonon spectrum", "method": {"name": "harmonic phonons by finite displacements in r²SCAN+rVV10", "program": "Our DFT code for the forces and phonopy 4.13 for the interpolation, with our own scripts for the force constants and sums", "known_error": "In our tests of r²SCAN, 11 of 136 crystals with a measured structure had an imaginary mode, and in 7 crystals whose lowest mode was at 20i to 73i cm⁻¹, VASP's lay within 9 cm⁻¹ of it."}, "notes": ["The force constants are from frozen waves at 5 distinct wavevectors, on a superlattice that is at least 7 Å across.", "The band gap in r²SCAN+rVV10 is too small for Born charges, so the LO–TO splitting is left out near Γ, and the top of each band of modes may be too low. So may the highest frequency, and any gap between the bands may be too wide or not be real.", "The zone's boundary is listed only where a wave doubles the cell.", "The dispersion's lines are in the reciprocal axes of the conventional cell, and run from Γ up to the wave that doubles the primitive cell. A point with * is interpolated, which is least sure for the lowest branches, and can make a real mode imaginary. On a superlattice under 10 Å across, a low mode with * can be off by half or more, as one was in our test of HfVGe. Without the LO–TO splitting, its longitudinal modes may be too low at ζ = 0, and any interpolated point is less sure.", "A negative frequency is an imaginary one.", "Wavevectors q are in the reciprocal axes of the conventional cell."], "caution": "Some of these results are doubtful; see the notes after them.", "values": {"has_imaginary_modes": true, "most_imaginary_frequency_cm-1": -62, "most_imaginary_at": "q = (0, 0, 1)", "highest_frequency_cm-1": 526, "optical_frequencies_at_gamma_cm-1": [-54, 55, 124, 166, 366, 368, 421, 519, 526], "frequencies_at_zone_boundary_cm-1": {"q = (0, 0, 1)": [-62, -17, 28, 41, 61, 122, 160, 366, 368, 425, 521, 523], "q = (1/2, 0, 1/2)": [-36, 53, 63, 88, 116, 176, 197, 341, 416, 444, 496, 521], "q = (0, 1/2, 1/2)": [66, 70, 78, 82, 118, 121, 347, 350, 364, 364, 483, 483], "q = (1/2, 1/2, 0)": [75, 75, 140, 140, 143, 143, 302, 302, 415, 415, 464, 464]}, "dispersion_cm-1": {"(ζ, 0, 0)": {"ζ = 0": [-54, 0, 0, 0, 55, 124, 166, 366, 368, 421, 519, 526], "ζ = 1/4*": [0, 28, 45, 53, 97, 164, 167, 383, 393, 407, 512, 520], "ζ = 1/2*": [-36, 53, 63, 89, 116, 176, 197, 341, 416, 444, 496, 521], "ζ = 3/4*": [-21, 37, 41, 53, 91, 167, 169, 384, 393, 408, 509, 521], "ζ = 1": [-62, -17, 28, 41, 61, 122, 160, 366, 368, 425, 521, 523]}, "(0, ζ, 0)": {"ζ = 0": [-54, 0, 0, 0, 55, 124, 166, 366, 368, 421, 519, 526], "ζ = 1/4*": [-13, 38, 58, 90, 112, 141, 212, 365, 367, 402, 504, 508], "ζ = 1/2*": [64, 72, 78, 81, 116, 122, 348, 349, 364, 365, 483, 483], "ζ = 3/4*": [35, 47, 52, 95, 110, 135, 212, 365, 366, 404, 502, 508], "ζ = 1": [-62, -17, 28, 41, 61, 122, 160, 366, 368, 425, 521, 523]}, "(0, 0, ζ)": {"ζ = 0": [-54, 0, 0, 0, 55, 124, 166, 366, 368, 421, 519, 526], "ζ = 1/4*": [-56, -7, 11, 15, 56, 124, 165, 366, 368, 422, 519, 526], "ζ = 1/2*": [-58, -12, 20, 28, 58, 123, 163, 366, 368, 423, 520, 524], "ζ = 3/4*": [-61, -16, 26, 37, 60, 122, 161, 366, 368, 424, 520, 523], "ζ = 1": [-62, -17, 28, 41, 61, 122, 160, 366, 368, 425, 521, 523]}}, "density_of_states": {"bin_width_cm-1": 40, "percent_of_modes": [5, 16, 14, 10, 7, 1, 2, 2, 4, 12, 8, 4, 12, 1], "percent_imaginary": 1.6}, "mean_frequency_cm-1": null, "zero_point_energy_meV_per_atom": null, "vibrational_entropy_J_per_K_mol_atoms": null, "isochoric_heat_capacity_J_per_K_mol_atoms": null}, "structure": {"cell": {"a": 3.503, "b": 3.964, "c": 15.145}, "sites": [["Si", "4e", 0, 0.25, 0.0426], ["Se", "4e", 0, 0.25, 0.3592]], "relaxed_in": "r²SCAN+rVV10", "starting_structure": "a calculated one from the Alexandria database"}, "ground_state": {"method": "r²SCAN+rVV10", "program": "our DFT code", "energy_above_hull_meV_per_atom": 66, "magnetic_order": "none"}, "notes_on_the_results": {"notes": ["With so small a gap the electrons are smeared by 0.15 eV, as a metal's are, which can put some of them across it.", "There are imaginary modes at 3 of the 5 wavevectors that were calculated. The lowest calculated mode is 62i cm⁻¹ at the zone-boundary point q = (0, 0, 1). It has 67% of its kinetic energy on Si and 33% on Se, and moves the atoms mostly along b. Si moves furthest. So the crystal would distort at 0 K, unless zero-point motion prevents it. Heat can make such a structure stable, which harmonic phonons can't show.", "The sums over the modes don't count as values, since they need every mode to be real. With every imaginary mode, which is 1.6% of all, taken as a real one of the same size, the sums over the zone give a mean frequency of 243 cm⁻¹, a zero-point energy of 45.3 meV per atom, and at 298 K an entropy of 31.3 and a heat capacity of 21.5 J/(K·mol of atoms). The lowest gap in the spectrum runs from 444 to 458 cm⁻¹.", "The remaining notes are on the crystal's structure and ground state.", "In r²SCAN+rVV10, a gap as narrow as this crystal's is often half the real one, or less."]}, "run_times": {"this_property": ["Our DFT code, r²SCAN+rVV10 single point (4 atoms, 1,280 k-points): 22 s on 4 vCPUs (AMD EPYC).", "Our DFT code, r²SCAN+rVV10 single point, 20 runs: from 16 s (4 atoms, 1,280 k-points) to 43 s (8 atoms, 640 k-points) on 16 vCPUs (AMD EPYC), summing to 8.3 min.", "phonopy, phonon spectrum and thermal properties from given force constants (4 atoms): 1 s on 4 vCPUs (AMD EPYC).", "phonopy, phonon density of states from given force constants (4 atoms): 2 s on 4 vCPUs (AMD EPYC).", "phonopy, phonon dispersion from given force constants (4 atoms): 1 s on 4 vCPUs (AMD EPYC).", "Together these used 2.2 vCPU-hours."]}}